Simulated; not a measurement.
{"formula": "SmNiAs", "space_group": "P-6m2", "property": "band gap", "method": {"name": "HSE06, without phonons or spin–orbit coupling", "program": "our DFT code", "known_error": "In our tests HSE06 closed several narrow gaps, of up to 0.3 eV, and an optical one of 0.75 eV. A zero can also be false where the real crystal has a lower symmetry."}, "notes": ["The remaining notes are on the crystal's structure and ground state.", "A real form can lie above another if it is made at high pressure or temperature. DFT can also misrank two forms, as r²SCAN puts rutile above anatase, and hcp Co above bcc.", "Sm is calculated as trivalent, with its 4f electrons held in the core, so their moment and levels are left out. Its PAW file is pslibrary's, regenerated with an added f projector that was set by agreement with VASP."], "caution": "The crystal's structure or ground state is in some doubt; see the notes after the results.", "structure": {"cell": {"a": 4.056, "c": 4.007}, "sites": [["Sm", "1a", 0, 0, 0], ["Ni", "1d", "1/3", "2/3", 0.5], ["As", "1f", "2/3", "1/3", 0.5]], "relaxed_in": "r²SCAN", "starting_structure": "a calculated one from the Materials Project"}, "values": {"band_gap_eV": 0.0}, "ground_state": {"method": "r²SCAN", "program": "our DFT code", "energy_above_hull_meV_per_atom": 45, "band_gap_eV": 0.0, "magnetic_order_without_4f_moments": "none"}, "notes_on_the_results": {"notes": ["The remaining notes are on the crystal's structure and ground state.", "Another structure of this formula, one built by analogy with a form of SmPdAs, in space group P6_3/mmc, lies 9 meV per atom below the crystal."]}, "run_times": {"this_property": ["Our DFT code, HSE06 single point with band energies (3 atoms, 7×7×7 k-mesh, bands at 4 k-points): 52 s on 16 vCPUs (AMD EPYC)."]}}